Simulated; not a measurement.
{"formula": "BaSrLa2Ir", "space_group": "P4/mmm", "property": "Bader charges", "method": {"name": "r²SCAN, with Bader's analysis of the density", "program": "our DFT code", "known_error": "In our tests on over 100 crystals, our DFT code's and VASP's mean charges of an element differed by 0.01 e in the median, and by about 0.3 e at most, in perchlorates, where our DFT code's match a calculation with all the electrons."}, "notes": ["A Bader charge is not an oxidation state: in a salt it's usually smaller, and in an alloy it also counts how the atoms share the space.", "Our own script averages the atoms' charges, and gives any maximum of the density on a bond between two like atoms of a non-metal or metalloid to those atoms.", "Electrons between the atoms, as in an electride, count as an atom's unless the density has a maximum there.", "The values leave out spin–orbit coupling."], "structure": {"cell": {"a": 5.683, "c": 6.32}, "sites": [["Ba", "1a", 0, 0, 0], ["Sr", "1c", 0.5, 0.5, 0], ["La", "2e", 0, 0.5, 0.5], ["Ir", "1d", 0.5, 0.5, 0.5]], "relaxed_in": "r²SCAN", "starting_structure": "a calculated one from the Alexandria database"}, "values": {"mean_charges_e": {"Ba": 0.5, "Sr": 1.12, "La": 0.43, "Ir": -2.48}, "mean_basin_volumes_Å3": {"Ba": 44.9, "Sr": 26.0, "La": 44.1, "Ir": 44.8}}, "ground_state": {"method": "r²SCAN", "program": "our DFT code", "energy_above_hull_meV_per_atom": 96, "magnetic_order": "none"}, "run_times": {"this_property": ["Our DFT code, r²SCAN single point with Bader charges (5 atoms, 432 k-points): 26 s on 4 vCPUs (Intel Xeon)."]}}